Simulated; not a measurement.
{"formula": "Ni4TiGeO8", "space_group": "F-43m", "property": "surface energy and band edges", "of": {"face": "(1 0 0)", "terminations": ["Ge, with Ni2O4 at 1.03 Å beneath it as cut", "Ni2O4, with Ti at 1.05 Å beneath it as cut"]}, "method": {"name": "r²SCAN+U (U = 2.4 eV on Ni and 1.4 eV on Ti) on a slab, with HSE06 for the band edges that are marked so", "program": "dft"}, "notes": ["The cut breaks 11.6 Ni–O (2.05 Å) and 5.8 Ge–O (1.79 Å) bonds per nm², for the two new faces together.", "The slab's two sides differ, so its energy and stress are their means, and any pair of numbers is in the order of the terminations.", "With a U, the d or f electrons at a face may have several states, and no other was sought.", "The slab is bare and stoichiometric. A learned potential (PET-OMat) chose its cut and starting positions, from which r²SCAN+U relaxed it, with its middle held.", "The remaining notes are on the crystal's structure and ground state.", "In our tests on oxides of divalent Mn or Ni, the gap in r²SCAN with a U was mostly too narrow, by up to 1.8 eV.", "r²SCAN+U can choose the wrong magnetic order, or give one to a crystal that really has none."], "caution": "Some of these results are doubtful; see the notes after them.", "structure": {"cell": {"a": 8.298}, "sites": [["Ni", "16e", 0.6256, 0.6256, 0.6256], ["Ti", "4a", 0, 0, 0], ["Ge", "4c", 0.25, 0.25, 0.25], ["O", "16e", 0.3744, 0.3744, 0.3744], ["O", "16e", 0.8723, 0.8723, 0.8723]], "relaxed_in": "r²SCAN+U (U = 2.4 eV on Ni and 1.4 eV on Ti)", "starting_structure": "a calculated one from the Materials Project", "slab": {"atoms": 84, "thickness_A": 24.9, "surface_cell": {"a": 5.87, "b": 5.87, "gamma": 90.0}}}, "values": {"mean_surface_energy_J_per_m2": null, "ionisation_energy_eV": null, "electron_affinity_eV": null}, "ground_state": {"method": "r²SCAN+U", "program": "dft", "energy_above_hull_meV_per_atom": 2, "magnetic_order": "antiferromagnetic"}, "notes_on_the_results": {"notes": ["The slab, or the cell that it's set against, may not have kept the crystal's state of spins and orbitals, since the slab has under a quarter of that cell's gap. So its figures are unreliable, and none is given as a value."], "on_the_method": {"known_error": "None applies, since it gives no value."}}, "run_times": {"this_property": ["The learned potential PET-OMat, first guess at the structure, which DFT may not use (28 atoms): 9 s on 4 vCPUs (AMD EPYC).", "The learned potential PET-OMat, screening and relaxations of candidate slabs, 5 runs: from 10 s (at most 96 atoms) to 7.5 min (at most 191 atoms, 4 faces) on 16 vCPUs, summing to 17 min.", "r²SCAN+U single point, 21 runs (spin-polarised): from 30 s (56 atoms, 9 k-points, cell with vacuum) to 9.8 min (196 atoms, 4 k-points, cell with vacuum) on 16 vCPUs (AMD EPYC), summing to 81 min.", "r²SCAN+U single point (28 atoms, 48 k-points, spin-polarised): 95 s on 4 vCPUs (AMD EPYC).", "r²SCAN+U single point, 3 runs (spin-polarised, cell with vacuum): from 18 min (140 atoms, 60 k-points) to 34 min (196 atoms, 30 k-points) on 32 vCPUs (AMD EPYC), summing to 72 min.", "r²SCAN+U single point, 3 runs (28 atoms, spin-polarised): from 29 s (48 k-points) to 2.2 min (40 k-points) on 4 vCPUs, summing to 4.0 min.", "r²SCAN+U single point, 2 runs (56 atoms, spin-polarised, cell with vacuum): 38 s (25 k-points) and 99 s (16 k-points) on 16 vCPUs (AMD EPYC).", "r²SCAN+U relaxation in a fixed cell, 2 runs (56 atoms, 9 k-points, spin-polarised, cell with vacuum): 61 s (5 steps) and 94 s (6 steps) on 16 vCPUs (AMD EPYC).", "r²SCAN+U relaxation in a fixed cell, 6 runs (spin-polarised, cell with vacuum): from 2.0 min (84 atoms, 9 k-points, 5 steps) to 14 min (196 atoms, 4 k-points, 7 steps) on 16 vCPUs (AMD EPYC), summing to 40 min.", "r²SCAN+U single point with band energies, 4 runs (spin-polarised, cell with vacuum): from 3.6 min (84 atoms, 25 k-points, bands at 28 k-points) to 13 min (196 atoms, 4 k-points, bands at 14 k-points) on 16 vCPUs (AMD EPYC), summing to 34 min.", "r²SCAN+U single point with band energies (28 atoms, 32 k-points, bands at 1 k-point, spin-polarised): 25 s on 4 vCPUs (AMD EPYC).", "HSE06 single point with band energies (28 atoms, 32 k-points, bands at 2 k-points, spin-polarised): 1.8 min on 16 vCPUs (AMD EPYC).", "HSE06 single point, 4 runs (spin-polarised, cell with vacuum): from 3.9 min (56 atoms, 9 k-points) to 21 min (140 atoms, 4 k-points) on 16 vCPUs (AMD EPYC), summing to 40 min.", "Together these used 97 vCPU-hours.", "These runs were for 6 cuts of its faces together."]}}